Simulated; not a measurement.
{"formula": "TiTa2O6", "space_group": "P4_2/mnm", "property": "lattice thermal conductivity", "of": {"temperature_K": 600}, "method": {"name": "the phonons' Boltzmann equation with three-phonon, four-phonon and isotope scattering but none by spins, and wave-like tunnelling between branches, on forces from r²SCAN+U", "program": "The DFT code, phono3py 4.13 and FourPhonon 1.3, with our own scripts for the force constants", "known_error": "In our test of r²SCAN near 300 K on 7 crystals with such strongly damped phonons, it was typically a factor of 1.4 from the measured value, and mostly too low. None of those was a metal or a magnet, or held hydrogen."}, "notes": ["The crystal is taken as perfectly ordered, and any mixing of its elements on one kind of site, as in a solid solution, would usually lower the conductivity, and greatly if their masses differ widely.", "The conductivity is a mean over directions, for the perfect lattice as it is at 0 K, whether or not that survives to this temperature.", "The force constants were fitted to the forces in 34 randomly displaced supercells, with Born charges found by perturbation theory with PBEsol+U, on the crystal as relaxed in that, with a U of 4 eV on Ti.", "The strongest bonds set the cubic forces' share, which says little of a loosely held atom.", "The carriers' medians are weighted by the heat that each mode carries, and that of the free path needn't be the product of the other two. These medians follow whichever modes still carry the heat, so more scattering can raise them.", "Branches are counted from the lowest at each wavevector.", "The phonons' mesh has 405 wavevectors, and a listed mode's share of the heat is that of all its equivalent wavevectors together. The modes nearest Γ also stand for the longer waves that the mesh misses, so their shares, and those of the lowest frequencies, depend on the mesh.", "Tunnelling between branches is in the conductivity, and is left out of the shares of the heat and of the medians.", "The grains' walls are taken to scatter every phonon. The values by axis within one grain have the bulk crystal's tunnelling.", "The heat capacity and the diffusivity too are the vibrations' alone.", "Wavevectors q are in the reciprocal axes of the conventional cell.", "The values leave out spin–orbit coupling.", "The remaining notes are on the crystal's structure and ground state.", "r²SCAN+U can choose the wrong magnetic order, or give one to a crystal that really has none.", "A U can give moments to a compound with one d electron that really has none, as it does the metal SrVO₃, and VO₂, whose ions really pair."], "caution": "Some of these results are doubtful; see the notes after them.", "values": {"conductivity_W_per_m_K": 4.0, "conductivity_by_axis_W_per_m_K": {"a": 4.3, "b": 4.3, "c": 3.5}, "isotopically_pure_conductivity_W_per_m_K": 4.0, "conductivity_in_100_nm_grains_W_per_m_K": 3.3, "conductivity_by_axis_within_one_100_nm_grain_W_per_m_K": {"a": 3.5, "b": 3.5, "c": 2.8}, "frequency_below_which_heat_is_carried_in_100_nm_grains_cm-1": {"50%": 88, "90%": 273}, "percent_of_heat_by_the_lowest_three_branches_in_100_nm_grains": 40, "lattice_thermal_diffusivity_mm2_per_s": 1.2, "isochoric_heat_capacity_MJ_per_m3_K": 3.27, "heat_carriers": {"median_free_path_nm": 13, "median_speed_km_per_s": 3.0, "median_lifetime_ps": 3.8, "percent_of_heat_capacity_that_carries_half_the_heat": 0.9}, "frequency_below_which_heat_is_carried_cm-1": {"50%": 76, "90%": 249}, "percent_of_heat_by_frequency_cm-1": {"0 to 50": 31, "50 to 100": 38, "100 to 150": 11, "150 to 200": 6, "200 to 250": 4, "250 to 300": 4, "300 to 350": 1, "over 350": 5}, "percent_of_heat_by_branch": {"1": 18, "2": 12, "3": 20, "4": 11, "5": 14, "6": 3, "7 to 54": 23}, "modes_that_carry_the_most_heat": [{"branch": 3, "at": "q = (1/9, 0, 0)", "equivalent_wavevectors": 4, "frequency_cm-1": 44, "speed_km_per_s": 5.6, "lifetime_ps": 14, "percent_of_heat": 4.9}, {"branch": 1, "at": "q = (1/9, 0, 0)", "equivalent_wavevectors": 4, "frequency_cm-1": 23, "speed_km_per_s": 3.0, "lifetime_ps": 48, "percent_of_heat": 4.7}, {"branch": 3, "at": "q = (0, 0, 1/5)", "equivalent_wavevectors": 2, "frequency_cm-1": 50, "speed_km_per_s": 6.6, "lifetime_ps": 19, "percent_of_heat": 4.2}, {"branch": 1, "at": "q = (1/9, 0, 1/5)", "equivalent_wavevectors": 8, "frequency_cm-1": 35, "speed_km_per_s": 3.0, "lifetime_ps": 21, "percent_of_heat": 3.5}, {"branch": 5, "at": "q = (1/9, 0, 1/5)", "equivalent_wavevectors": 8, "frequency_cm-1": 67, "speed_km_per_s": 5.1, "lifetime_ps": 5.9, "percent_of_heat": 2.8}, {"branch": 2, "at": "q = (1/9, 0, 0)", "equivalent_wavevectors": 4, "frequency_cm-1": 40, "speed_km_per_s": 5.0, "lifetime_ps": 9.3, "percent_of_heat": 2.6}, {"branch": 2, "at": "q = (1/9, 0, 1/5)", "equivalent_wavevectors": 8, "frequency_cm-1": 42, "speed_km_per_s": 3.8, "lifetime_ps": 8.1, "percent_of_heat": 2.1}, {"branch": 5, "at": "q = (1/9, 1/9, 1/5)", "equivalent_wavevectors": 8, "frequency_cm-1": 86, "speed_km_per_s": 5.4, "lifetime_ps": 4.2, "percent_of_heat": 2.0}], "heat_capacity_weighted_anharmonic_linewidth_percent_of_frequency": 5.0, "cubic_forces_at_classical_thermal_displacements_percent_of_harmonic": 24, "four_phonon_percent_of_heat_carrying_phonons_scattering": 13, "tunnelling_percent_of_conductivity": 18}, "structure": {"cell": {"a": 4.814, "c": 9.144}, "sites": [["Ti", "2a", 0, 0, 0], ["Ta", "4e", 0, 0, 0.3292], ["O", "4f", 0.3139, 0.3139, 0], ["O", "8j", 0.2924, 0.2924, 0.3227]], "relaxed_in": "r²SCAN+U (U = 1.4 eV on Ti)", "starting_structure": "a calculated one from the Alexandria database"}, "ground_state": {"method": "r²SCAN+U", "program": "dft", "energy_above_hull_meV_per_atom": 18, "magnetic_order": "antiferromagnetic"}, "notes_on_the_results": {"notes": ["The forces are those of the antiferromagnetic state that was calculated, at 0 K. Its spins or orbitals then have less symmetry than the crystal, so the fit averages the force constants over their domains, and misses the harmonic forces by 1.0%. Heat that the spins carry is left out, and so is their scattering of phonons. That scattering would lower the lattice's part, above all where the spins are disordered. In our test at 300 K, MnF₂, MnO and MnTe, and NiO and Fe₂O₃ with a U, came out at 0.7 to 1.4 times their measured conductivities, but Cr₂O₃ at 3.4 times.", "The conductivity would be 14% higher without four-phonon scattering, and 1% higher in the relaxation-time approximation.", "Our own correction for the longest sound waves, which phono3py's mesh samples poorly, gives 12% of the conductivity.", "Tunnelling isn't calculated again for the mean values without four-phonon scattering, with one isotope of each element and in grains, but is held at 0.72 W/(m K).", "By the fitted force constants, the lowest optical mode at Γ is 54 cm⁻¹, moving the atoms mostly perpendicular to c, with 97% of its kinetic energy on Ta; and the lowest mode of the waves that double the cell, at Z, is 37 cm⁻¹, moving the atoms mostly perpendicular to c, with 88% of its kinetic energy on Ta. Under 40 cm⁻¹ the fit can be off by tens of cm⁻¹, and can hide a weak instability.", "At 600 K its phonons are strongly damped. Heat then also shifts their frequencies, which is left out, and can change the value by a third or more.", "A separate calculation of its harmonic spectrum, by frozen waves, found no imaginary mode at its own wavevectors."]}, "run_times": {"this_property": ["Drawing of randomly displaced supercells: 3 s on 4 vCPUs (AMD EPYC).", "r²SCAN+U single point, 34 runs (spin-polarised): from 3.7 min (108 atoms, 18 k-points) to 47 min (180 atoms, 12 k-points) on 16 vCPUs, summing to 5.9 h.", "r²SCAN+U single point, 4 runs (spin-polarised): from 5.5 min (108 atoms, 48 k-points) to 16 min (180 atoms, 32 k-points) on 32 vCPUs (AMD EPYC), summing to 42 min.", "PBEsol+U single point, 2 runs (36 atoms, 24 k-points, spin-polarised): 29 to 32 s each on 4 vCPUs (AMD EPYC).", "PBEsol+U single point, 2 runs (36 atoms, spin-polarised): 23 s (96 k-points) and 23 s (90 k-points) on 16 vCPUs (AMD EPYC).", "PBEsol+U search for the lowest filling of the orbitals (36 atoms, 12 k-points, spin-polarised, light settings): 3.3 min on 4 vCPUs (AMD EPYC).", "PBEsol+U relaxation (36 atoms, 54 k-points, spin-polarised, 6 steps): 55 s on 16 vCPUs (AMD EPYC).", "PBEsol+U single point with band energies, 2 runs (36 atoms, 90 k-points, spin-polarised): 39 s (bands at 18 k-points) and 1.7 min (bands at 91 k-points) on 16 vCPUs (AMD EPYC).", "PBEsol+U DFPT permittivity and Born charges with their ground state (36 atoms, 60 k-points, 240-point k-mesh for the field's response in a reduced basis, spin-polarised): 7.7 min on 32 vCPUs (AMD EPYC).", "phono3py and FourPhonon, phonon Boltzmann transport with three-phonon scattering and randomly sampled four-phonon processes, after a fit of force constants to given forces (18 atoms, 405 three-phonon q-points): 2.5 min on 16 vCPUs (Intel Xeon).", "Together these used 123 vCPU-hours."]}}